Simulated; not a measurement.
{"formula": "ZrO2", "space_group": "P4_2/nmc", "property": "point defect", "of": {"defect": "Cl on O's site"}, "method": {"name": "r²SCAN supercell at one k-point, searched from several starting structures in PBEsol, corrected for its size, and set against HSE06's band edges, with the energies of the states that are stable or nearly so from a larger supercell of 144 atoms", "program": "VASP 6.6.1, with our DFT code for the band edges and the permittivity, and pydefect 0.10.1 for the correction", "known_error": "Twenty donors' levels were 0.15 eV from measured ones on average, but the seven deeper than 0.1 eV were 0.4 off and the worst 1.4; formation energies were 0.5 eV off for Schottky and Frenkel pairs, nearly all in halides, and a like calculation of neutral oxygen vacancies was 0.8 eV off; those tests had no larger supercell."}, "notes": ["Charges from +1 to −1 were calculated, in a supercell of 60 atoms whose images lie 9.6 Å apart. There, at one mean-value k-point, away from Γ, VASP relaxed eight defect structures with PBEsol, and then, with r²SCAN, the best at each charge that the defect held. A relaxation stops, often at its first step in the second functional, once it is predicted to gain under 4 meV more in the first or 8 meV in the second, and that gain is counted. One that runs out of steps may have up to 50 meV left. The size correction (after Kumagai and Oba) uses a static permittivity of 18 to 75 by axis.", "The remaining notes are on the crystal's structure and ground state.", "The gap in r²SCAN is typically 20 to 30% too narrow, by our tests."], "caution": "Some of these results are doubtful; see the notes after them.", "values": {"host_band_gap_eV": 5.71, "stable_charges": [1, 0], "further_charges_may_be_stable": true, "transition_levels": [{"charges": "+1/0", "above_valence_band_eV": 5.18, "below_conduction_band_eV": 0.52, "kind": "electron localised at the defect"}], "formation_energy_with_fermi_level_at_valence_band_top_eV": {"+1": -1.57, "0": 3.62}, "formation_energy_with_fermi_level_in_mid_gap_eV": 1.29, "growth_for_these_energies": {"favours_the_defect": "most", "chemical_potentials_from_elements_at_0_K_eV": {"Cl": -2.71, "O": -5.34}, "in_equilibrium_with": ["solid ZrCl₂ from the Materials Project"]}, "unpaired_electrons": {"+1": 0, "0": 1}, "capture_of_a_carrier": {"charge_before": 0, "captures": "hole", "zero_phonon_line_eV": 5.18, "relaxation_energy_eV": 0.99, "mean_phonon_energy_meV": 61, "huang_rhys_factor": 16.4, "classical_barrier_to_nonradiative_capture_eV": 4.41, "emission_peak_if_radiative_eV": 4.19, "emission_width_at_300_K_eV": 0.64}}, "structure": {"origin_choice": 2, "cell": {"a": 3.601, "c": 5.228}, "sites": [["Zr", "2a", 0.75, 0.25, 0.75], ["O", "4d", 0.25, 0.25, 0.0532]], "relaxed_in": "r²SCAN", "starting_structure": "a calculated one from the Materials Project"}, "ground_state": {"method": "r²SCAN", "program": "our DFT code", "energy_above_hull_meV_per_atom": 27, "magnetic_order": "none"}, "notes_on_the_results": {"notes": ["Aligned by the mean electrostatic potential, HSE06's valence-band top lies 0.73 eV below r²SCAN's, and its conduction-band bottom 0.39 eV above r²SCAN's, whose gap is 4.59 eV with the supercell's settings. Unless it is said below, a deep level stays put while those edges move, so its depth changes by that edge's shift.", "With r²SCAN, VASP also relaxed the states that are stable or nearly so in a larger supercell, of 144 atoms whose images lie 12.7 Å apart, and corrected them likewise. That changed their energies by −0.11 eV at +1 and −0.07 eV at 0 with the electron trapped. The results include those changes, while the structures, the relaxation that follows a capture and any other state's energy are the first cell's. Counting from the valence-band top, the first cell alone gave (+1/0) at 5.14 eV. A still larger cell might move the formation energy by up to as much again, either way.", "At the level (+1/0) the electron is localised on a single Zr (one with 1 Cl and 7 O neighbours). Its energy is taken from the orbital that it fills, in the distorted cell with that orbital empty, since r²SCAN would spread it out, and moves with the conduction-band bottom from r²SCAN to HSE06. It isn't known whether the defect can turn negative, since no starting structure put a second electron into the first one's distortion.", "At a charge of +1, it has 4 Zr at 2.42 to 2.61 Å and 6 O at 2.64 to 2.68 Å, where O had 4 Zr at 2.07 to 2.40 Å and 6 O at 2.61 Å. At a charge of 0 the defect has the localised electron. 63% of its orbital is on one Zr, with 6% on another Zr nearby. The first Zr's 7 bonds to O, of 1.99 to 2.65 Å, change by between −0.15 and +0.35 Å, and its bond to Cl, of 2.42 Å, hardly changes. The Zr moves 0.23 Å relative to those neighbours.", "At a charge of 0 the defect can capture a hole from the valence-band top, which frees 5.18 eV. The atoms then move, by 3.6 amu^½ Å in mass-weighted distance, and give 0.99 eV to phonons, so the emission peaks at 4.19 eV. Of that relaxation, 0.33 eV is the correction for the cell's size, mostly for the ions' polarisation beyond it. The motion and its forces are only those within the cell. By the forces that set off that motion, the phonons' mean energy is 61 meV, and so the Huang–Rhys factor is 16. That makes the band 0.58 eV wide at half its height in the cold, and 0.64 eV at 300 K. The two states' parabolas cross 4.4 eV up, which is the classical barrier to capture without light. Any error in HSE06's gap passes into these energies. Stiff modes rule the phonons' mean energy, so the Huang–Rhys factor is a lower bound. The hole is taken from its band's edge, though by this method it first traps itself in this crystal, by 0.48 eV, which would lower the zero-phonon line by as much. In our tests in GaN, this method's emission peaks were 0.15 to 0.9 eV too low.", "Cl₂ and O₂ are taken as no richer than at 1000 K and 1 bar, and all else is at 0 K. With the Fermi level less than 1.57 eV above the valence-band top its energy is below zero, so it would form until it had pushed the Fermi level back.", "Only the nearest neighbours are listed, so longer bonds may be left out. HSE06 often makes so wide a gap too narrow, by a few tenths of an eV or, in the widest, by over 2 eV, so levels may lie further from one edge or both than is given, and one just inside the true gap may be missed. The edges' error also passes into the formation energies of charged states, and of those with a shallow or localised carrier.", "The remaining notes are on the crystal's structure and ground state.", "The crystal lies 27 meV per atom above another structure of this formula, a measured one (COD 2300296) in space group P2_1/c."]}, "run_times": {"this_property": ["Our DFT code, r²SCAN single point (6 atoms, 150 k-points): 6 s on 4 vCPUs (Intel Xeon).", "Our DFT code, HSE06 single point with band energies (6 atoms, 72 k-points, bands at 4 k-points): 11 s on 16 vCPUs (AMD EPYC).", "Our DFT code, r²SCAN single point with band energies (6 atoms, 256 k-points, bands at 4 k-points): 9 s on 4 vCPUs (Intel Xeon).", "Our DFT code, r²SCAN DFPT Γ-point phonons, permittivity and Born charges with their ground state (6 atoms, 150 k-points, further k-points of its own for the field's response): 19 s on 4 vCPUs (AMD EPYC).", "pydefect, finite-size charge corrections, 15 runs: 2 to 3 s each on 4 vCPUs, summing to 33 s.", "Its runs, timed or not, include those on the perfect crystal, and any on an element, but not those behind its hull of competing phases."]}}